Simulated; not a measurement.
{"formula": "Cs2TiI2Br4", "space_group": "I4/mmm", "property": "orbital make-up of the electronic states", "method": {"name": "r²SCAN+rVV10, with Löwdin's projections of the states", "program": "our DFT code", "known_error": "In our tests on 61 crystals, our DFT code and VASP agreed within 0.05 eV on a centre and 1 point on a share nine times in ten, but another choice of orbitals often changes a share by 10 to 60% of itself, and typically moves a centre by 0.1 eV, or by 0.3 for an early metal's d and 0.7 for a metal's p."}, "notes": ["Our DFT code projects the states on free atoms' orbitals, made orthogonal by Löwdin's method, and our own script averages over energy, so counts and shares are approximate.", "A shell's centre is the mean energy of the middle 80% of its filled states, over all its element's atoms, and its marks are the means around their 10% and 90% points. Its count includes its share of the bonds, so a formally empty shell has one too.", "Energies are from the valence-band top, and states are counted down to −17 eV. A shell may have gaps between its marks, so its centre is a mean and needn't be a level. Weight in a distant band can pull a mark far out, and the centre too.", "The shares of the highest filled and the lowest empty state are means over any states that are degenerate with them. Those within 0.3 eV can differ, since a flatter band nearby can outweigh that state.", "The rest of the states lies in shells that aren't named, such as most elements' outer s, or in no orbital, as between the atoms. Most metals' empty p shells aren't projected on, so their neighbours' counts and shares take in part of that weight.", "The empty d shell of Cs isn't projected on, so the other atoms' shares take in part of that weight.", "These states are calculated without spin–orbit coupling, which would split Br 4p, Cs 5p and I 5p.", "The remaining notes are on the crystal's structure and ground state.", "The gap of a halide in r²SCAN+rVV10 is typically 25 to 35% too narrow, by our tests.", "With spin–orbit coupling a gap in r²SCAN+rVV10 is usually too narrow, so it needn't be nearer the real one than the gap without."], "structure": {"cell": {"a": 7.8, "c": 10.711}, "sites": [["Cs", "4d", 0, 0.5, 0.25], ["Ti", "2a", 0, 0, 0], ["I", "4e", 0, 0, 0.2591], ["Br", "8h", 0.2276, 0.2276, 0]], "relaxed_in": "r²SCAN+rVV10", "starting_structure": "a calculated one from the Alexandria database"}, "values": {"filled_shells": {"Cs 5p": {"electrons_per_atom": 6.0, "centre_eV": -7.14, "lower_mark_eV": -7.2, "upper_mark_eV": -7.1}, "Ti 3d": {"electrons_per_atom": 2.5, "centre_eV": -2.62, "lower_mark_eV": null, "upper_mark_eV": -1.8}, "I 5p": {"electrons_per_atom": 5.4, "centre_eV": -1.2, "lower_mark_eV": -2.8, "upper_mark_eV": -0.3}, "Br 4p": {"electrons_per_atom": 5.5, "centre_eV": -2.06, "lower_mark_eV": -3.3, "upper_mark_eV": -0.7}}, "shares_within_0.3_eV_of_the_valence_band_top_percent": {"I 5p": 63, "Br 4p": 35, "the rest": 1}, "shares_within_0.3_eV_of_the_conduction_band_bottom_percent": {"Ti 3d": 82, "Br 4p": 11, "I 5p": 4, "the rest": 2}, "shares_of_the_highest_filled_state_percent": {"I 5p": 66, "Br 4p": 33, "the rest": 1}, "shares_of_the_lowest_empty_state_percent": {"Ti 3d": 87, "Br 4p": 7, "I 5p": 2, "the rest": 4}}, "ground_state": {"method": "r²SCAN+rVV10", "program": "our DFT code", "energy_above_hull_meV_per_atom": 6, "magnetic_order": "none"}, "notes_on_the_results": {"notes": ["Part of Ti 3d lies far down, among the s bands, which pull its lower mark down to −6.0 eV, so that isn't given as a value.", "The highest energy at which Cs 5p holds most of the states is −7.03 eV, and the next band begins 2.85 eV above that."]}, "run_times": {"this_property": ["Our DFT code, r²SCAN+rVV10 single point with density of states (9 atoms, 5×5×5 k-mesh, 10×10×10 k-mesh for the density of states): 13 s on 16 vCPUs (AMD EPYC)."]}}